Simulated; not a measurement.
{"step": "Zn(C2H5)2* + RuF5* → Zn(C2H5)2F* + RuF4*", "face": "Ru(0001)", "about": "Part of a network of reactions for the thermal atomic layer deposition of Ru on itself. The slab was cut from the crystal at rev-vdW-DF2's lattice (a = 2.711, c = 4.276 Å), and is 6.4 Å thick, with its lowest 50% of atoms held. In rev-vdW-DF2's tests of this slab with Cl, CO and an adatom, a finer k-mesh than the energies' moved an energy of adsorption by up to 0.01 eV (0.5%), a wider cell (where the site was the same) by 0.01 eV (0.6%), and more held layers by 0.07 eV (3.3%), where the percentages are of those energies' mean size.", "method": "Plane-wave PAW DFT in our DFT code. rev-vdW-DF2 made the structures and vibrations, from starts that learned potentials proposed, and r²SCAN+rVV10, optB88-vdW and RPBE are single points on those structures. optB88-vdW is close kin to rev-vdW-DF2, so their agreement shows little, and RPBE has no dispersion, so it binds large fragments too weakly. A star marks what is adsorbed. Each fragment is alone in its cell on a clean face, where a film that grows is crowded and rough. Energies are electronic, with no zero-point energy unless they say so. The slab is Ru64, with its lowest 32 atoms held, in a cell of 1.02 nm² by 25 Å, with a dipole correction. Its k-mesh is 2×2 shifted for structures and 3×3 shifted for energies, which are extrapolated from a Gaussian smearing of 0.2 eV. Each energy had a search for lower electronic states. rev-vdW-DF2's also tested for a magnet, and the other methods have spin only where it found one. Reactants and products are each at their lowest found, and apart, from runs that aren't among those timed here. For a metal complex that any cycle doses, a whole silane, H2, O2, O3 and N2O, that is only among the forms in which it lands from the gas.", "search": "The learned potential PET-MAD began 36 scans and 80 guesses with the bonds half made, and refined the lowest.", "known_errors": ["Against 9 binding energies of H, O and small molecules on Ru, Rh and Ir, derived from measurements, the mean absolute error was 0.33 eV (29% of the mean size) in rev-vdW-DF2, 0.49 (43%) in r²SCAN+rVV10, 0.33 (29%) in optB88-vdW and 0.29 (25%) in RPBE. In rev-vdW-DF2, all of them were too strong. RPBE's error is mostly that of NH₃ and two alkanes, which it binds too weakly or not at all. In rev-vdW-DF2, 7 differences between them of over 0.2 eV (0.61 on average) were 25% off, and 100% had the right sign. So rev-vdW-DF2 missed our pass mark (0.2 eV and 25%, with differences under 50% off and 85% right in sign). Trends between faces are barely tested. No measured case had a halogen, a precursor or a large ligand, or was on Mo or a compound.", "In all 26 whole reactions that were checked against tabulated enthalpies (of metal halides, carbonyls and RuO₄), all four methods put the way from the gaseous precursor to the film too far uphill, by a mean 1.6 to 1.9 eV a molecule (47% to 57% of the mean size). Their spread doesn't show this error, and how it's shared among the steps is unknown.", "A random 162 steps were searched again on PET-MAD alone, about three times as hard and from another seed. In rev-vdW-DF2 its top was over 0.1 eV lower (about 14% of a typical barrier) in 24, and that much higher in 11. Only 10 of the lower ones were converged saddles that lead to the products, and those were at most 0.5 eV lower.", "As a test of the program alone, VASP made r²SCAN+rVV10 single points on the same structures for 1099 steps of smaller fragments without spin. Its barriers differed from our DFT code's by a mean 0.004 eV (0.6% of their mean size), and by at most 0.03."], "outcome": "Its barrier is unknown, which doesn't show that the step is slow. The search with the potential found no path from these reactants to these products.", "notes": ["Zn(C2H5)2* has no energy, as it relaxed to Zn(C2H5)* + C2H5*."], "run_times": ["a search for a fragment's poses with the learned potential PET-MAD (115 atoms): 1,882 s on 16 vCPUs (AMD EPYC).", "a search for a step's saddles with the learned potential PET-MAD (121 atoms): 1,857 s on 16 vCPUs (AMD EPYC)."]}